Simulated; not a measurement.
{"formula": "NaPSe4", "space_group": "Ama2", "property": "spin–orbit splittings at the band edges", "method": {"name": "r²SCAN with spin–orbit coupling", "program": "dft", "known_error": "In our tests on 11 semiconductors with no atom heavier than tellurium, r²SCAN's split-off energies were typically 5% under the measured ones (in Carrier and Wei, arXiv:cond-mat/0403409), while its gaps are usually too narrow, and its spin splittings have had only one test against measurement (Sakano et al., arXiv:1205.3005)."}, "notes": ["The bands, and so the gap, were made self-consistent with spin–orbit coupling, with no atom moved.", "Coordinates of k are in the reciprocal axes of the conventional cell."], "caution": "The crystal's structure or ground state is in some doubt; see the notes after the results.", "structure": {"cell": {"a": 8.491, "b": 11.039, "c": 6.908}, "sites": [["Na", "4a", 0, 0, 0], ["P", "4b", 0.25, 0.0715, 0.4682], ["Se", "4b", 0.25, 0.0959, 0.7784], ["Se", "4b", 0.25, 0.3697, 0.8811], ["Se", "8c", 0.0591, 0.1722, 0.3173]], "relaxed_in": "r²SCAN+rVV10", "starting_structure": "a calculated one from the Alexandria database"}, "values": {"r²SCAN_gap_without_the_coupling_eV": 0.51, "r²SCAN_gap_with_the_coupling_eV": 0.49, "valence_top_at": "near k = (0.48, 0, 0)", "conduction_bottom_at": "near k = (0.47, 0.99, 0.05)", "valence_spin_splitting_meV": 6, "conduction_spin_splitting_meV": 34}, "ground_state": {"method": "r²SCAN+rVV10", "program": "dft", "energy_above_hull_meV_per_atom": 105, "magnetic_order": "none"}, "notes_on_the_results": {"notes": ["Without the coupling, neither edge is a threefold level that lies clear of the other bands, so no split-off energy is given.", "Spins at the valence edge: the band's two branches lie 6.5 meV apart. The edge lies 0.018 Å⁻¹ from the zone-boundary point k = (0.5, 0, 0), where time reversal makes them meet, and 37 meV higher than the band there. That is more than the splitting, so the edge has been moved by something else, and no linear coefficient describes it.", "Spins at the conduction edge: the band's two branches lie 34 meV apart. The edge lies 0.049 Å⁻¹ from the zone-boundary point k = (0.5, 1, 0), where time reversal makes them meet, and 47 meV lower than the band there. That is more than the splitting, so the edge has been moved by something else, and no linear coefficient describes it.", "The remaining notes are on the crystal's structure and ground state.", "At its size, the gap in r²SCAN+rVV10 is typically 20 to 40% too narrow, by our tests, and can be under half the real one."]}, "run_times": {"this_property": ["r²SCAN single point, 2 runs (12 atoms): 12 s (36 k-points) and 31 s (144 k-points) on 4 vCPUs (Intel Xeon).", "r²SCAN single point with band energies, 6 runs (12 atoms, 72 k-points): from 8 s (bands at 72 k-points) to 28 s (bands at 76 k-points) on 16 vCPUs, summing to 1.8 min.", "r²SCAN+SOC single point with band energies (12 atoms, 48 k-points, with a search for the band edges over many further k-points): 1.7 min on 16 vCPUs (Intel Xeon).", "Together these used 59 vCPU-minutes."]}}